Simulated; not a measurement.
{"reaction": "[Cu(H₂O)₄]⁺ + C₂H₃N₃ ⇌ [Cu(C₂H₃N₃)(H₂O)₂]⁺ + 2 H₂O", "what": "Binding of C₂H₃N₃, to give Cu(I) with 1 × 1,2,4-triazole, at a net charge of +1", "ligand": {"name": "1,2,4-triazole", "as_a_neutral_molecule": "C₂H₃N₃", "SMILES_without_its_movable_protons,_and_with_its_donors_numbered": "c1[n:3]c[n-:1][n:2]1"}, "about": "An equilibrium in water at 25 °C and infinite dilution, of the sort that decides what wet etches, cleans and polishes dissolve and keep in solution. A complex here has one central atom, and is given in its lowest form found, with whatever number of bound waters that has. Ions and ligands are crossed to fill series, so many of these species would really precipitate, polymerise or react further, or form too slowly to be seen, and none of that is considered.", "series": ["Binding of C₂H₃N₃, to give M(I) with 1 × 1,2,4-triazole, at a net charge of +1", "Binding of L, with a charge of 0, to give Cu(I) with 1 × L, at a net charge of +1", "Binding of C₂H₃N₃, to give Cu(I) with n × 1,2,4-triazole, at a net charge of +1"], "method": {"solvent": "There are two models of the water, both inside a continuum. The fuller one gives each solute 12 explicit outer waters, beyond any that are bound to its centre. The other has no outer waters. The continuum has no hydrogen bonds, and hydrates small or highly charged ions too weakly, so without outer waters a reaction that neutralises charge is often too favourable by many powers of ten.", "structures": "The learned potential OrbMol-v2, with a cheap continuum and corrections from DFT, searched the number of bound waters, the donors, the protons' places, the shape and the conformation. The lowest forms were then relaxed in B3LYP-D4 by PySCF, in C-PCM water with SMD's radii, with def2-SVP on H to F, def2-TZVP on heavier atoms (less the main groups' f functions), and diffuse functions on N, chalcogens and halogens. They were ranked by their free energy in ωB97M-V, the main method, less 8 kJ/mol for each bound water, which is our estimate of its gain from outer waters. The lowest was given outer waters, as were any close second and any likely form with one or two more bound waters, which may last only among outer ones. The lowest of those was then taken, by that method and the potential's vibrations, or by DFT's own where those were in doubt. It's used in every method. The model with no outer waters uses the form from which that cluster was begun, which needn't be its own lowest. Except under its clusters, a species is described below as it is with no outer waters.", "outer_waters": "The learned potential searched about 250 arrangements of the outer waters on that form, and B3LYP-D4 relaxed the whole of the likeliest cluster in which the solute keeps its protons and ligands. Its vibrations are from one-sided differences of DFT's forces, less the potential's estimate of their anharmonic error. A solute X has the chemical potential of X(H₂O)₁₂, less that of (H₂O)₁₂ at a twelfth of the liquid's concentration. One minimum so stands for the liquid's many arrangements. Bound waters may come off as it relaxes, which leaves more than 12 outer ones, and those further ones are subtracted at water's own chemical potential. The solute's conformation isn't searched again among the waters, so it may keep an inner hydrogen bond that they would really open. A free ligand, or an ion with only water's ligands, usually has the mean of two or three independent searches. Any CCSD(T) value with outer waters is ωB97M-V's, plus what CCSD(T) changes in the reaction without them, in which each proton is for this counted as H₃O⁺ less H₂O. There is none if a species has another form among the waters.", "free_energies": "All methods share the terms for nuclear motion: a rigid rotor with B3LYP-D4's unscaled harmonic vibrations, from differences of its forces, with Grimme's free-rotor entropy for modes under about 100 cm⁻¹. Small imaginary wavenumbers, which waters' nearly free turns often give, count as real. The terms include the spin's multiplicity and the symmetry number, which for a complex and its clusters is that of its donors on the nearest ideal polyhedron, halved if it's chiral and its ligand isn't. A linear complex has the whole molecule's, if that is larger. Other forms, conformers and orbital degeneracy aren't counted. Solutes are at 1 mol/L, and water is the pure liquid.", "energies": "Final energies are single points by PySCF, in the def2-TZVPD basis with density fitting, in SMD's continuum of water at 25 °C, with SMD18's radii for Br and I and at least 2 Å for each metal. Elements past Kr have def2's scalar-relativistic core potentials, and there is no other relativity, no spin–orbit coupling and no counterpoise correction. The second continuum is C-PCM, with 1.2 times the van der Waals radii (1.32 Å for H, and at least 2.4 Å for metals) and no surface tensions. The values in a vacuum are on the same structures. There most ions with two or more negative charges don't bind their last electrons, which only the basis holds in. CCSD(T) is a composite estimate of its basis limit in a vacuum, with ωB97M-V's solvation energy added: Hartree–Fock in quadruple zeta, MP2's correlation extrapolated from triple and quadruple zeta (both by PySCF), and Psi4's DLPNO-CCSD(T) less its local MP2 in triple zeta, with its normal cut-offs, but for a tight one on pairs and looser ones on triples. The bases are jun-cc-pV(n+d)Z for H, B to F and Al to Cl, cc-pwCVnZ for the d block, and aug-cc-pwCVnZ less its highest diffuse shell for the heavier p block, with core potentials from Cu on. The d block's outer cores and the heavier p block's d shells are correlated, and other cores are frozen. On 14 small reactions of ours, the local approximation was 0.014 eV (0.6% of their mean size) from canonical CCSD(T) on average, and at most 0.04 eV (3%), and bound every complex a little too weakly.", "water": "With outer waters, a water molecule's chemical potential is the step from (H₂O)₁₂ to (H₂O)₁₃, by the means of about 16 searches of each. Without them, it's that of one molecule in the continuum, at 55.34 mol/L.", "properties": "Charges, spins and Wiberg's bond orders are of ωB97M-V's orbitals in SMD, in intrinsic atomic orbitals that are built on the free atoms' Hartree–Fock orbitals. The frontier levels are that calculation's too, where the lowest empty one is often a diffuse state, and the dipole is about the centre of mass.", "tests": "Of 464 species that were searched again with twice the starts, 13 came out over 14 kJ/mol lower with outer waters, which is 2.5 powers of ten in a constant, and 13 as much higher. The largest fall was 25 kJ/mol. Of 925 searches of outer waters on ions that had several, 1 ended over 25 kJ/mol above their middle one, or the lower of two. Such a stray is left out, but wouldn't be noticed in a complex with a ligand, which nearly always has only one. In 189 reactions with no outer waters, ωB97M-V/def2-QZVPPD was 2.9 kJ/mol from the main method on average (4.2% of their free energies' mean size). In 189 reactions with no outer waters, ωB97M-V by Psi4 was 0.9 kJ/mol from the main method on average (1.3% of their free energies' mean size).", "runs": "The runs below include those on rival forms, whose warnings needn't apply to the forms that are used."}, "doubts": ["Some of these results are doubtful; see the notes after them."], "results": [{"model": "with 12 outer waters", "equation": "[Cu(H₂O)₄]⁺ + C₂H₃N₃ ⇌ [Cu(C₂H₃N₃)(H₂O)₂]⁺ + 2 H₂O", "known_error": "Against 553 binding constants that were measured, or follow from measured constants, ωB97M-V's values with 12 outer waters were 2.5 powers of ten off on average (50% of their mean size), with a mean error of +1.8. The other methods' average misses were: PBE0-D3(BJ) 3.3, r²SCAN-D4 2.9, CCSD(T) 2.5 (on 131). Between like-charged cases that differ only in the ion or the ligand, the 2741 changes were off by 67% of their measured mean size, and 92% of the 1754 of a power of ten or more had the right sign. Within one oxidation state, the 2708 changes were off by 67% of their measured mean size, and 92% of the 1736 of a power of ten or more had the right sign. The check of ωB97M-V, whose marks were 2 powers of ten, 50% and 85%, was missed. For the 270 with a ligand that we class, like this one, as binding by one donor, the mean error was +0.3, with a standard deviation of 1.9. For the 8 with this case's charges, the mean error was +0.3, with a standard deviation of 1.5. For the 5 with this ion, the mean error was −1.1, with a standard deviation of 1.3. Too few have this ligand to give an error for those.", "scatter": "Independent searches of one solute's outer waters scatter by about 6 kJ/mol, which here is a standard deviation of about 1.4 in the value.", "log₁₀ K of binding": {"ωB97M-V": 3.8, "PBE0-D3(BJ)": 4.1, "r²SCAN-D4": 5.4, "CCSD(T)": 6.6}, "agreement": "The 4 methods agree in sign, and span 2.8, or 74% of ωB97M-V's value. They share the structures and the model of the water, whose errors aren't in that spread."}, {"model": "with no outer waters", "equation": "[Cu(H₂O)₄]⁺ + C₂H₃N₃ ⇌ [Cu(C₂H₃N₃)(H₂O)₂]⁺ + 2 H₂O", "known_error": "Against 553 binding constants that were measured, or follow from measured constants, ωB97M-V's values with no outer waters were 9.3 powers of ten off on average (185% of their mean size), with a mean error of +9.3. The other methods' average misses were: PBE0-D3(BJ) 10.0, r²SCAN-D4 10.1, LC-ωPBE-D3(BJ) 10.4, CCSD(T) 9.1 (on 188). Between like-charged cases that differ only in the ion or the ligand, the 2741 changes were off by 121% of their measured mean size, and 93% of the 1754 of a power of ten or more had the right sign. Within one oxidation state, the 2708 changes were off by 120% of their measured mean size, and 93% of the 1736 of a power of ten or more had the right sign. The check of ωB97M-V, whose marks were 2 powers of ten, 50% and 85%, was missed. For the 270 with a ligand that we class, like this one, as binding by one donor, the mean error was +6.9, with a standard deviation of 5.1. For the 8 with this case's charges, the mean error was +3.2, with a standard deviation of 1.3. For the 5 with this ion, the mean error was +1.9, with a standard deviation of 2.8. Too few have this ligand to give an error for those.", "log₁₀ K of binding": {"ωB97M-V": 5.1, "PBE0-D3(BJ)": 6.1, "r²SCAN-D4": 6.8, "LC-ωPBE-D3(BJ)": 7.1, "CCSD(T)": 7.9}, "agreement": "The 5 methods agree in sign, and span 2.8, or 55% of ωB97M-V's value. They share the structures and the model of the water, whose errors aren't in that spread.", "in_another_continuum": {"ωB97M-V in C-PCM": 4.9}}], "free_energy's_parts_kJ_per_mol": {"ωB97M-V energy in a vacuum": -10.9, "ωB97M-V SMD solvation": -14.5, "B3LYP-D4 nuclear motion, with spin and symmetry": -3.5, "total with no outer waters": -28.9, "ωB97M-V change to the model with outer waters": 7.3, "total with 12 outer waters": -21.6}, "species": [{"species": "[Cu(H₂O)₄]⁺", "spin": "singlet", "coordination_number": 4, "shape": "tetrahedral", "bonds_to_the_centre": [{"donor": "H₂O", "B3LYP-D4_lengths_Å": [2.13, 2.135, 2.158, 2.171], "ωB97M-V_bond_orders": [0.12, 0.11, 0.1, 0.1]}], "ωB97M-V_charges_e": {"Cu": 0.76, "H₂O, on average": 0.06}, "most_positive_proton": {"on": "O", "ωB97M-V_charge_e": 0.43, "B3LYP-D4_bond_length_Å": 0.97}, "ωB97M-V_levels_eV": {"highest filled": -8.526, "lowest empty": 0.333}, "ωB97M-V_dipole_D": 4.19, "ωB97M-V_SMD_solvation_energy_kJ_per_mol": -285.2, "CCSD_T1_diagnostic": 0.0129, "B3LYP-D4_zero_point_energy_kJ_per_mol": 247.7, "B3LYP-D4_symmetric_stretch_of_the_bonds_to_the_centre_cm⁻¹": 277, "symmetry_number": 12, "searched": {"relaxations by the learned potential": 264, "constitutions ranked by DFT": 9, "forms that DFT began to relax": 6}, "other_forms": [{"form": "[Cu(H₂O)₃]⁺", "spin": "singlet", "shape": "T-shaped", "donors": {"H₂O": 3}, "free_energy_above_it_with_no_outer_waters_kJ_per_mol": {"ωB97M-V": -3.2, "PBE0-D3(BJ)": -3.8, "r²SCAN-D4": -4.4, "LC-ωPBE-D3(BJ)": -6.5}}, {"form": "[Cu(H₂O)₂]⁺", "spin": "singlet", "shape": "linear", "donors": {"H₂O": 2}, "free_energy_above_it_with_no_outer_waters_kJ_per_mol": {"ωB97M-V": -0.9, "PBE0-D3(BJ)": -2.3, "r²SCAN-D4": 0.8, "LC-ωPBE-D3(BJ)": -6.2}}], "forms_compared_with_outer_waters": {"about": "Each is from its own search, and as DFT left it. Their free energies are by ωB97M-V and the learned potential's vibrations, and are unsure by about 10 kJ/mol. ", "forms": [{"form": "[Cu(H₂O)₄]⁺", "spin": "singlet", "shape": "tetrahedral", "donors": {"H₂O": 4}, "free_energy_kJ_per_mol": 0}, {"form": "[Cu(H₂O)₃]⁺", "spin": "singlet", "shape": "trigonal planar", "donors": {"H₂O": 3}, "free_energy_kJ_per_mol": 6}]}, "its_clusters_with_outer_waters": [{"hydrogen_bonds_given_to_the_outer_waters": 8, "hydrogen_bonds_taken_from_them": 4, "ωB97M-V_charge_on_them_e": 0.31, "B3LYP-D4_bonds_to_the_centre_Å": {"H₂O": [2.062, 2.175, 2.176, 2.201]}, "ωB97M-V_chemical_potential_less_that_with_no_outer_waters_kJ_per_mol": -1.8}, {"hydrogen_bonds_given_to_the_outer_waters": 8, "hydrogen_bonds_taken_from_them": 4, "ωB97M-V_charge_on_them_e": 0.32, "B3LYP-D4_bonds_to_the_centre_Å": {"H₂O": [2.064, 2.183, 2.183, 2.208]}, "ωB97M-V_chemical_potential_less_that_with_no_outer_waters_kJ_per_mol": -3.8}]}, {"species": "C₂H₃N₃", "spin": "singlet", "the_ligands'_movable_protons_are_on": {"ring N (like atom 1)": 1}, "most_positive_proton": {"on": "N", "ωB97M-V_charge_e": 0.378, "B3LYP-D4_bond_length_Å": 1.02}, "ωB97M-V_most_negative_donor's_charge_e": -0.51, "ωB97M-V_levels_eV": {"highest filled": -10.079, "lowest empty": 1.347}, "ωB97M-V_dipole_D": 4.02, "ωB97M-V_SMD_solvation_energy_kJ_per_mol": -46.5, "CCSD_T1_diagnostic": 0.0138, "B3LYP-D4_zero_point_energy_kJ_per_mol": 157.5, "symmetry_number": 1, "searched": {"relaxations by the learned potential": 132, "constitutions ranked by DFT": 2, "forms that DFT began to relax": 2}, "its_clusters_with_outer_waters": [{"hydrogen_bonds_given_to_the_outer_waters": 1, "hydrogen_bonds_taken_from_them": 3, "ωB97M-V_charge_on_them_e": -0.1, "ωB97M-V_chemical_potential_less_that_with_no_outer_waters_kJ_per_mol": 20.5}, {"hydrogen_bonds_given_to_the_outer_waters": 1, "hydrogen_bonds_taken_from_them": 3, "ωB97M-V_charge_on_them_e": -0.1, "ωB97M-V_chemical_potential_less_that_with_no_outer_waters_kJ_per_mol": 21.4}, {"hydrogen_bonds_given_to_the_outer_waters": 1, "hydrogen_bonds_taken_from_them": 2, "ωB97M-V_charge_on_them_e": -0.1, "ωB97M-V_chemical_potential_less_that_with_no_outer_waters_kJ_per_mol": 20.8}]}, {"species": "[Cu(C₂H₃N₃)(H₂O)₂]⁺", "spin": "singlet", "coordination_number": 3, "shape": "distorted T-shaped", "opposite_each_other": ["H₂O and ring N (like atom 3) of C₂H₃N₃"], "bonds_to_the_centre": [{"donor": "ring N (like atom 3) of C₂H₃N₃", "B3LYP-D4_lengths_Å": [1.914], "ωB97M-V_bond_orders": [0.26]}, {"donor": "H₂O", "B3LYP-D4_lengths_Å": [1.984, 2.273], "ωB97M-V_bond_orders": [0.16, 0.06]}], "ωB97M-V_charges_e": {"Cu": 0.73, "C₂H₃N₃": 0.14, "H₂O, on average": 0.07}, "the_ligands'_movable_protons_are_on": {"ring N (like atom 1)": 1}, "most_positive_proton": {"on": "O", "ωB97M-V_charge_e": 0.441, "B3LYP-D4_bond_length_Å": 0.971}, "ωB97M-V_levels_eV": {"highest filled": -8.934, "lowest empty": 0.54}, "ωB97M-V_dipole_D": 7.06, "ωB97M-V_SMD_solvation_energy_kJ_per_mol": -284.6, "CCSD_T1_diagnostic": 0.0161, "B3LYP-D4_zero_point_energy_kJ_per_mol": 288.2, "symmetry_number": 1, "searched": {"relaxations by the learned potential": 528, "constitutions ranked by DFT": 44, "forms that DFT began to relax": 13}, "other_forms": [{"form": "[Cu(C₂H₃N₃)(H₂O)₂]⁺", "spin": "singlet", "shape": "T-shaped", "donors": {"ring N (like atom 1) of C₂H₃N₃": 1, "H₂O": 2}, "the_ligands'_movable_protons_are_on": {"ring N (like atom 3)": 1}, "free_energy_above_it_with_no_outer_waters_kJ_per_mol": {"ωB97M-V": 5.3, "PBE0-D3(BJ)": 4.5, "r²SCAN-D4": 3.4, "LC-ωPBE-D3(BJ)": 6.1}}, {"form": "[Cu(C₂H₃N₃)(H₂O)]⁺", "spin": "singlet", "shape": "linear", "donors": {"ring N (like atom 3) of C₂H₃N₃": 1, "H₂O": 1}, "the_ligands'_movable_protons_are_on": {"ring N (like atom 1)": 1}, "free_energy_above_it_with_no_outer_waters_kJ_per_mol": {"ωB97M-V": -1.8, "PBE0-D3(BJ)": -2.9, "r²SCAN-D4": 2.4, "LC-ωPBE-D3(BJ)": -3.9}}], "B3LYP-D4_harmonic_wavenumbers_cm⁻¹": "32i 24 38 69 93 166 172 177 200 249 288 385 390 417 615 643 669 696 895 906 985 1023 1084 1166 1196 1288 1326 1423 1516 1571 1576 1584 3279 3287 3582 3751 3758 3821 3837", "B3LYP-D4_atoms_Å": "Cu 0.000 0.000 0.000; C -1.337 0.150 2.587; N -1.441 0.043 1.259; C -2.790 -0.018 1.030; N -3.502 0.045 2.136; N -2.567 0.151 3.104; H -0.422 0.225 3.171; H -3.230 -0.109 0.038; O 1.950 -0.087 1.163; O 0.986 -0.095 -1.719; H 2.693 0.360 0.727; H 1.853 0.346 -1.716; H -2.830 0.220 4.088; H 0.529 0.234 -2.511; H 1.891 0.328 2.038", "forms_compared_with_outer_waters": {"about": "Each is from its own search, and as DFT left it. Their free energies are by ωB97M-V and the learned potential's vibrations, and are unsure by about 10 kJ/mol. ", "forms": [{"form": "[Cu(C₂H₃N₃)(H₂O)₂]⁺", "spin": "singlet", "shape": "T-shaped", "donors": {"ring N (like atom 3) of C₂H₃N₃": 1, "H₂O": 2}, "the_ligands'_movable_protons_are_on": {"ring N (like atom 1)": 1}, "free_energy_kJ_per_mol": 0}, {"form": "[Cu(C₂H₃N₃)(H₂O)₂]⁺", "spin": "singlet", "shape": "T-shaped", "donors": {"ring N (like atom 1) of C₂H₃N₃": 1, "H₂O": 2}, "the_ligands'_movable_protons_are_on": {"ring N (like atom 3)": 1}, "free_energy_kJ_per_mol": 22}, {"form": "[Cu(C₂H₃N₃)(H₂O)₃]⁺", "spin": "singlet", "shape": "tetrahedral", "donors": {"ring N (like atom 3) of C₂H₃N₃": 1, "H₂O": 3}, "the_ligands'_movable_protons_are_on": {"ring N (like atom 1)": 1}, "free_energy_kJ_per_mol": 29}]}, "its_clusters_with_outer_waters": [{"hydrogen_bonds_given_to_the_outer_waters": 5, "hydrogen_bonds_taken_from_them": 2, "ωB97M-V_charge_on_them_e": 0.25, "B3LYP-D4_bonds_to_the_centre_Å": {"ring N (like atom 3) of C₂H₃N₃": [1.904], "H₂O": [1.93, 2.374]}, "ωB97M-V_chemical_potential_less_that_with_no_outer_waters_kJ_per_mol": 7.3}], "the_first_cluster's_B3LYP-D4_atoms_Å": "Cu 0.000 0.000 0.000; C -0.947 -0.458 2.674; N -1.207 -0.550 1.366; C -2.359 -1.287 1.306; N -2.801 -1.642 2.497; N -1.897 -1.104 3.345; H -0.106 0.050 3.136; H -2.858 -1.553 0.376; O 1.944 0.376 1.310; O 1.069 0.281 -1.582; H 2.587 0.886 0.776; H 1.950 0.731 -1.456; H -1.914 -1.256 4.376; H 0.684 0.472 -2.482; H 2.084 0.582 2.266; O -0.092 0.429 -3.963; H 0.451 0.770 -4.690; H -0.120 -0.553 -4.096; O 2.177 0.737 4.011; H 3.079 0.898 4.326; H 1.915 -0.132 4.404; O -0.140 -2.318 -4.004; H 0.226 -2.739 -4.797; H 0.522 -2.488 -3.292; O -1.281 -1.519 6.020; H -1.349 -0.746 6.601; H -0.327 -1.567 5.762; O 2.597 -2.231 0.816; H 2.354 -1.288 1.000; H 2.207 -2.421 -0.065; O 1.287 -1.690 4.994; H 1.197 -2.280 4.198; H 1.928 -2.132 5.571; O 1.016 -3.276 2.807; H 0.104 -3.235 2.483; H 1.571 -2.939 2.059; O 4.843 -1.171 -0.671; H 4.720 -1.638 -1.526; H 4.195 -1.602 -0.074; O 1.688 -2.434 -1.900; H 2.566 -2.507 -2.337; H 1.537 -1.467 -1.807; O 4.918 3.295 -1.903; H 4.443 3.789 -2.590; H 5.141 3.963 -1.235; O 3.449 1.194 -0.865; H 4.038 0.399 -0.861; H 3.972 1.943 -1.233; O 4.237 -2.518 -3.070; H 4.658 -3.376 -3.241; H 4.332 -2.021 -3.898"}], "notes_on_the_results": {"doubts": ["[Cu(C₂H₃N₃)(H₂O)₂]⁺: In a cluster with outer waters: It has an imaginary wavenumber of 102i cm⁻¹, which was counted as real, so it may not be a minimum."]}, "run_times": ["a search by a learned potential (OrbMol-v2, with a cheap continuum), with single points by B3LYP-D4 in C-PCM water in PySCF, 4 runs (3 to 18 atoms): 18 to 392 s each on 8 vCPUs (AMD EPYC).", "relaxation of the likeliest forms by B3LYP-D4 in C-PCM water, in PySCF, 3 runs (3 to 13 atoms): 17 to 305 s each on 4 vCPUs (AMD EPYC).", "a search by a learned potential (OrbMol-v2, with a cheap continuum), with single points and forces by B3LYP-D4 in C-PCM water in PySCF, 3 runs (13 to 18 atoms): 83 to 352 s each on 8 vCPUs (AMD EPYC, Intel Xeon).", "vibrations by B3LYP-D4 in C-PCM water, in PySCF, 6 runs (3 to 13 atoms): 5 to 260 s each on 4 vCPUs (AMD EPYC).", "def2-TZVPD single points in PySCF, in four functionals in SMD water, and in ωB97M-V also in C-PCM and a vacuum, 10 runs (3 to 18 atoms): 11 to 480 s each on 4 vCPUs (AMD EPYC).", "a search of outer waters by a learned potential (OrbMol-v2, with a cheap continuum), 10 runs (44 to 54 atoms): 593 to 1,191 s each on 32 vCPUs (AMD EPYC, Intel Xeon).", "relaxation with outer waters by B3LYP-D4 in C-PCM water, in PySCF, 10 runs (44 to 54 atoms): 387 to 1,195 s each on 16 vCPUs (AMD EPYC, Intel Xeon).", "def2-TZVPD single points in PySCF, in three functionals in SMD water, 10 runs (44 to 54 atoms): 509 to 1,684 s each on 16 vCPUs (AMD EPYC, Intel Xeon).", "vibrations with outer waters by B3LYP-D4 in C-PCM water, in PySCF, 9 runs (44 to 51 atoms): 1,102 to 2,633 s each on 32 vCPUs (AMD EPYC).", "relaxation of the likeliest forms by B3LYP-D4 in C-PCM water, in PySCF, 4 runs (12 to 18 atoms): 63 to 471 s each on 8 vCPUs (AMD EPYC, Intel Xeon).", "vibrations by B3LYP-D4 in C-PCM water, in PySCF, 2 runs (15 atoms): 146 to 213 s each on 16 vCPUs (AMD EPYC).", "a search for forms with more bound waters by a learned potential (OrbMol-v2, with a cheap continuum), with single points by B3LYP-D4 in C-PCM water in PySCF (18 atoms): 53 s on 8 vCPUs (Intel Xeon)."]}